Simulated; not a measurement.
{"series": "The ions of TiCp₄₋ₙMeₙ, in the gas", "what_changes": "the number of Cp ligands that Me replaces, n", "about": "These values are gathered from the members' own records, and the series may have further members that aren't given here. A pair of members is compared in the methods that have both. The methods disagree on it if two put it in opposite orders, each by more than any stated margin, and it's otherwise too close to tell if one is within that margin. Signs are counted likewise. A percentage is null where the mean size is within the margin. Agreement between methods doesn't show that they're right.", "quantities": [{"quantity": "the vertical ionisation energy, in eV", "methods_and_checks": ["Single points in PySCF, in a triple-zeta basis with diffuse functions (quadruple zeta for CCSD(T)), on ωB97X-D3(BJ) structures, with a shared spin–orbit shift and, unless the value is vertical, zero-point energy. A member may never have been made. The check that follows covers only the members that are marked as within it. On 24 measured vertical ionisation energies of transition metals' compounds (d⁰ and d¹⁰ halides and oxides, metallocenes and two carbonyls), ωB97M-V is off by a mean of 0.22 eV (2.3%), which passes the limit of 5% that was set beforehand, as do its trends."], "members": [{"member": "TiCp2Me2", "ωB97M-V": 8.33, "PBE0-D3(BJ)": 8.07, "r²SCAN-D4": 7.94, "B2GP-PLYP-D3(BJ)": 8.24}, {"member": "TiCpMe3", "ωB97M-V": 9.07, "PBE0-D3(BJ)": 8.77, "r²SCAN-D4": 8.53, "B2GP-PLYP-D3(BJ)": 9.1}, {"member": "TiMe4", "note": "In B2GP-PLYP-D3(BJ), TiMe4⁺ at the neutral's structure slid away from the electronic state that it started in.", "ωB97M-V": 9.53, "PBE0-D3(BJ)": 9.2, "r²SCAN-D4": 9.01, "B2GP-PLYP-D3(BJ)": 9.46, "CCSD(T)": 9.53}], "agreement": {"margin": 0.05, "all methods": {"on_each_member's_sign": {"agree": 3, "disagree": 0}, "on_each_pair's_order": {"agree": 3, "disagree": 0}}, "PBE0-D3(BJ) against ωB97M-V": {"on_each_member's_sign": {"agree": 3, "disagree": 0}, "on_each_pair's_order": {"agree": 3, "disagree": 0}, "mean_difference": -0.297, "mean_absolute_difference_as_percent_of_the_mean_size": 3.3, "mean_absolute_difference_in_changes_between_members_as_percent_of_their_mean_size": 5.8}, "r²SCAN-D4 against ωB97M-V": {"on_each_member's_sign": {"agree": 3, "disagree": 0}, "on_each_pair's_order": {"agree": 3, "disagree": 0}, "mean_difference": -0.483, "mean_absolute_difference_as_percent_of_the_mean_size": 5.4, "mean_absolute_difference_in_changes_between_members_as_percent_of_their_mean_size": 12.5}, "B2GP-PLYP-D3(BJ) against ωB97M-V": {"on_each_member's_sign": {"agree": 3, "disagree": 0}, "on_each_pair's_order": {"agree": 3, "disagree": 0}, "mean_difference": -0.0433, "mean_absolute_difference_as_percent_of_the_mean_size": 0.7, "mean_absolute_difference_in_changes_between_members_as_percent_of_their_mean_size": 10.0}}}, {"quantity": "the adiabatic ionisation energy, in eV", "methods_and_checks": ["Single points in PySCF, in a triple-zeta basis with diffuse functions (quadruple zeta for CCSD(T)), on ωB97X-D3(BJ) structures, with a shared spin–orbit shift and, unless the value is vertical, zero-point energy. A member may never have been made. Each ion has the lowest form that any start reached. Other isomers weren't searched for, and may lie lower. The check that follows covers only the members that are marked as within it. On 23 measured adiabatic ionisation energies of transition metals' compounds (small oxides, carbonyls, Cp compounds and three monofluorides), ωB97M-V is off by a mean of 0.22 eV (2.9%), which passes the limit of 5% that was set beforehand, as do its trends."], "members": [{"member": "TiCp2Me2", "ωB97M-V": 7.61, "PBE0-D3(BJ)": 7.46, "r²SCAN-D4": 7.43, "B2GP-PLYP-D3(BJ)": 7.51}, {"member": "TiCpMe3", "note": "TiCpMe3⁺ has 2 new Ti–H contacts at a bonding distance (2.09, 2.16 Å) and 1 new C–C contact at a bonding distance (1.53 Å). So this value isn't comparable with an intact ion's.", "ωB97M-V": 6.27, "PBE0-D3(BJ)": 6.21, "r²SCAN-D4": 6.49, "B2GP-PLYP-D3(BJ)": 6.47}, {"member": "TiMe4", "note": "TiMe4⁺ has 2 new Ti–H contacts at a bonding distance (2.12, 2.19 Å) and 1 new C–C contact at a bonding distance (1.53 Å). So this value isn't comparable with an intact ion's.", "ωB97M-V": 7.04, "PBE0-D3(BJ)": 7.0, "r²SCAN-D4": 7.27, "B2GP-PLYP-D3(BJ)": 7.21, "CCSD(T)": 7.29}], "agreement": {"margin": 0.05, "all methods": {"on_each_member's_sign": {"agree": 3, "disagree": 0}, "on_each_pair's_order": {"agree": 3, "disagree": 0}}, "PBE0-D3(BJ) against ωB97M-V": {"on_each_member's_sign": {"agree": 3, "disagree": 0}, "on_each_pair's_order": {"agree": 3, "disagree": 0}, "mean_difference": -0.0833, "mean_absolute_difference_as_percent_of_the_mean_size": 1.2, "mean_absolute_difference_in_changes_between_members_as_percent_of_their_mean_size": 8.2}, "r²SCAN-D4 against ωB97M-V": {"on_each_member's_sign": {"agree": 3, "disagree": 0}, "on_each_pair's_order": {"agree": 3, "disagree": 0}, "mean_difference": 0.09, "mean_absolute_difference_as_percent_of_the_mean_size": 3.0, "mean_absolute_difference_in_changes_between_members_as_percent_of_their_mean_size": 30.6}, "B2GP-PLYP-D3(BJ) against ωB97M-V": {"on_each_member's_sign": {"agree": 3, "disagree": 0}, "on_each_pair's_order": {"agree": 3, "disagree": 0}, "mean_difference": 0.09, "mean_absolute_difference_as_percent_of_the_mean_size": 2.2, "mean_absolute_difference_in_changes_between_members_as_percent_of_their_mean_size": 22.4}}}, {"quantity": "the adiabatic electron affinity, in eV", "methods_and_checks": ["Single points in PySCF, in a triple-zeta basis with diffuse functions (quadruple zeta for CCSD(T)), on ωB97X-D3(BJ) structures, with a shared spin–orbit shift and, unless the value is vertical, zero-point energy. A member may never have been made. Each ion has the lowest form that any start reached. Other isomers weren't searched for, and may lie lower. The check that follows covers only the members that are marked as within it. On 36 measured adiabatic electron affinities of transition metals' compounds (mostly oxides and carbonyls, with only two halides), ωB97M-V is off by a mean of 0.20 eV (9.8%), which passes the limit of 12% that was set beforehand, as do its trends."], "members": [{"member": "TiCp2Me2", "ωB97M-V": 0.87, "PBE0-D3(BJ)": 0.75, "r²SCAN-D4": 0.7, "B2GP-PLYP-D3(BJ)": 0.44}, {"member": "TiCpMe3", "ωB97M-V": 0.79, "PBE0-D3(BJ)": 0.65, "r²SCAN-D4": 0.52, "B2GP-PLYP-D3(BJ)": 0.51}, {"member": "TiMe4", "ωB97M-V": 0.82, "PBE0-D3(BJ)": 0.65, "r²SCAN-D4": 0.4, "B2GP-PLYP-D3(BJ)": 0.6, "CCSD(T)": 0.72}], "agreement": {"margin": 0.05, "all methods": {"on_each_member's_sign": {"agree": 3, "disagree": 0}, "on_each_pair's_order": {"agree": 0, "disagree": 3}}, "PBE0-D3(BJ) against ωB97M-V": {"on_each_member's_sign": {"agree": 3, "disagree": 0}, "on_each_pair's_order": {"agree": 1, "disagree": 0, "too_close_to_tell": 2}, "mean_difference": -0.143, "mean_absolute_difference_as_percent_of_the_mean_size": 17.3, "mean_absolute_difference_in_changes_between_members_as_percent_of_their_mean_size": 62.5}, "r²SCAN-D4 against ωB97M-V": {"on_each_member's_sign": {"agree": 3, "disagree": 0}, "on_each_pair's_order": {"agree": 1, "disagree": 0, "too_close_to_tell": 2}, "mean_difference": -0.287, "mean_absolute_difference_as_percent_of_the_mean_size": 34.7, "mean_absolute_difference_in_changes_between_members_as_percent_of_their_mean_size": 312.5}, "B2GP-PLYP-D3(BJ) against ωB97M-V": {"on_each_member's_sign": {"agree": 3, "disagree": 0}, "on_each_pair's_order": {"agree": 0, "disagree": 1, "too_close_to_tell": 2}, "mean_difference": -0.31, "mean_absolute_difference_as_percent_of_the_mean_size": 37.5, "mean_absolute_difference_in_changes_between_members_as_percent_of_their_mean_size": 262.5}}}, {"quantity": "the peak of the total cross section for ionisation by electrons, in Å²", "methods_and_checks": ["The binary-encounter-Bethe (BEB) model, on PySCF's Hartree–Fock orbitals with its threshold moved to DFT's ionisation energy, or on G₀W₀'s levels from ωB97X-D3(BJ). Both have core potentials beyond Ne. On 1 measured peak cross section of a transition metal's compound, BEB on Hartree–Fock's levels is off by 0.30 Å² (2.0%), but that is too few to judge."], "members": [{"member": "TiCp2Me2", "BEB on Hartree–Fock's levels": 31.0, "BEB on G₀W₀'s levels": 35.9}, {"member": "TiCpMe3", "BEB on Hartree–Fock's levels": 23.3, "BEB on G₀W₀'s levels": 26.6}, {"member": "TiMe4", "BEB on Hartree–Fock's levels": 16.6, "BEB on G₀W₀'s levels": 18.0}], "agreement": {"BEB on G₀W₀'s levels against BEB on Hartree–Fock's levels": {"on_each_member's_sign": {"agree": 3, "disagree": 0}, "on_each_pair's_order": {"agree": 3, "disagree": 0}, "mean_difference": 3.2, "mean_absolute_difference_as_percent_of_the_mean_size": 13.5, "mean_absolute_difference_in_changes_between_members_as_percent_of_their_mean_size": 24.3}}}, {"quantity": "the mean static electronic polarisability, in Å³", "methods_and_checks": ["ωB97M-V without its VV10 term, in PySCF, with all electrons in x2c-TZVPPall and diffuse functions. The polarisability is the electronic part alone, from the dipole in small static fields. The check that follows covers only the members that are marked as within it. On 16 measured polarisabilities (of hydrides, halides, three metallocenes and OsO4), ωB97M-V is off by a mean of 0.31 Å³ (3.6%), which passes the limit of 6% that was set beforehand, as do its trends."], "members": [{"member": "TiCp2Me2", "ωB97M-V": 24.5}, {"member": "TiCpMe3", "ωB97M-V": 19.5}, {"member": "TiMe4", "ωB97M-V": 14.5}]}]}